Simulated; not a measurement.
{"formula": "AlAsO4", "space_group": "I-4", "property": "Seebeck coefficient against doping and temperature", "of": {"carriers": "electrons"}, "method": {"name": "Boltzmann equation at a constant relaxation time, on r²SCAN's bands with spin–orbit coupling", "program": "The DFT code and BoltzTraP2 26.3.1", "known_error": "In our only tests with gaps over 1 eV in r²SCAN, on three oxides and TiCoSb, whose gaps reach 2.2 eV, it fell short of all 14 measured coefficients, typically by a third."}, "notes": ["BoltzTraP2 interpolated the bands from 112 k-points that symmetry leaves distinct, and misses further points near the edges by about 1 meV.", "Each mass is that of one parabolic band with as many electrons and the same conductivity or Seebeck coefficient.", "The values without an axis are for grains of all orientations side by side.", "While one sign of carrier conducts, the coefficient depends on how the relaxation time changes with energy, and not on its length. The second set of values has scattering in proportion to the density of states, which in doped crystals missed measurements by more, nearly always falling short, and sometimes had the wrong sign.", "The highest power factor is sought among the dopings of 10¹⁷ to 10²¹ per cm³ that give the coefficient the carriers' own sign, and leave the Fermi level within 0.5 eV of the gap.", "Doping only moves the Fermi level in the static crystal's bands, which is crude at 10²¹ per cm³. Phonon drag and polarons are left out, and whether the crystal can be so doped or so heated isn't calculated.", "The remaining notes are on the crystal's structure and ground state.", "A real form can lie above another if it is made at high pressure or temperature. DFT can also misrank two forms, as r²SCAN puts rutile above anatase, and hcp Co above bcc.", "The gap in r²SCAN is typically 20 to 30% too narrow, by our tests."], "caution": "Some of these results are doubtful; see the notes after them.", "structure": {"cell": {"a": 5.088, "c": 7.556}, "sites": [["Al", "2a", 0, 0, 0], ["As", "2c", 0, 0.5, 0.25], ["O", "8g", 0.1268, 0.2587, 0.126]], "relaxed_in": "r²SCAN", "starting_structure": "a calculated one from the Materials Project"}, "values": {"net_doping_per_cm3": [1e+18, 1e+19, 1e+20, 1e+21], "seebeck_coefficient_microvolt_per_K": {"300 K": [-418, -227, -76, null], "600 K": [-509, -313, -135, null], "900 K": [-562, -365, -179, null]}, "seebeck_coefficient_with_scattering_by_density_of_states_microvolt_per_K": {"300 K": [-369, -182, -50, null], "600 K": [-460, -265, -97, null], "900 K": [-512, -315, -134, null]}, "seebeck_coefficient_by_axis_microvolt_per_K": {"a": {"300 K": [-418, -227, -76, null], "600 K": [-509, -313, -135, null], "900 K": [-562, -365, -179, null]}, "c": {"300 K": [-418, -226, -76, null], "600 K": [-509, -313, -136, null], "900 K": [-562, -365, -179, null]}}, "conductivity_over_relaxation_time_1e18_per_ohm_m_s": {"300 K": [0.05, 0.49, 4.8, null], "600 K": [0.048, 0.48, 4.7, null], "900 K": [0.047, 0.47, 4.6, null]}, "conductivity_over_relaxation_time_by_axis_1e18_per_ohm_m_s": {"a": {"300 K": [0.048, 0.48, 4.6, null], "600 K": [0.047, 0.47, 4.6, null], "900 K": [0.046, 0.45, 4.4, null]}, "c": {"300 K": [0.052, 0.52, 5.0, null], "600 K": [0.051, 0.5, 4.9, null], "900 K": [0.049, 0.49, 4.8, null]}}, "fermi_level_above_the_conduction_band_bottom_eV": {"300 K": [-0.06, 0.01, 0.13, null], "600 K": [-0.18, -0.05, 0.12, null], "900 K": [-0.31, -0.13, 0.09, null]}, "conductivity_mass_in_electron_masses": {"300 K": [0.57, 0.57, 0.59, null], "600 K": [0.58, 0.59, 0.6, null], "900 K": [0.6, 0.6, 0.62, null]}, "seebeck_mass_in_electron_masses": {"300 K": [0.56, 0.56, 0.57, null], "600 K": [0.56, 0.56, 0.57, null], "900 K": [0.57, 0.57, 0.57, null]}, "highest_power_factor_over_relaxation_time_1e10_W_per_m_K2_s": {"300 K": 3.1, "600 K": 8.6, "900 K": 15}, "doping_at_that_power_factor_per_cm3": {"300 K": 4e+19, "600 K": 1e+20, "900 K": 2e+20}, "seebeck_coefficient_at_that_power_factor_microvolt_per_K": {"300 K": -131, "600 K": -135, "900 K": -136}, "gap_of_these_bands_eV": 5.36}, "ground_state": {"method": "r²SCAN", "program": "dft", "energy_above_hull_meV_per_atom": 13, "magnetic_order": "none"}, "notes_on_the_results": {"notes": ["The bands have a gap of 5.36 eV, against a gap of 5.37 eV without spin–orbit coupling.", "Within 0.3 eV of their bottom, the conduction bands have minima at Γ (one valley).", "A null Seebeck coefficient at one doping is where the Fermi level would lie over 0.5 eV beyond the gap, which wasn't calculated.", "The remaining notes are on the crystal's structure and ground state.", "The crystal lies 13 meV per atom above another structure of this formula, a measured one (COD 9008401) in space group P3_221."]}, "run_times": {"this_property": ["r²SCAN+SOC single point with band energies, 2 runs (6 atoms, 5×5×5 k-mesh): 7 s (bands at 67 k-points) and 7 s (bands at 48 k-points) on 16 vCPUs (AMD EPYC).", "r²SCAN+SOC single point with band energies (6 atoms, 5×5×5 k-mesh, bands at 21 k-points): 11 s on 4 vCPUs (AMD EPYC).", "BoltzTraP2, band interpolation and Boltzmann transport (6 atoms, 14 bands, 112 irreducible k-points): 12 s on 4 vCPUs (AMD EPYC).", "BoltzTraP2, band interpolation and search for valleys (6 atoms, 14 bands, 112 irreducible k-points): 4 s on 4 vCPUs (AMD EPYC).", "Together these used 5.5 vCPU-minutes."]}}